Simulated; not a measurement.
{"conductor": "Rh (fcc)", "space_group": "Fm-3m (225)", "shape": "a free-standing (100) film", "atoms_in_the_bare_cut's_repeat": "Rh6", "cover_on_the_upper_face": "F", "nominal_thickness_nm_at_r²SCAN's_lattice": 1.14, "series": ["The (100) films of Rh (fcc), with F on the upper face", "Covers on the 1.14 nm (100) film of Rh (fcc)"], "about": "The ballistic conductance counts the channels that are open along the current, with the atoms at rest. It's the most that this perfect periodic structure could pass, with ideal contacts, and isn't a resistivity: a real line conducts far less once it's longer than a mean free path, and roughness can scatter its surface's states most.", "method": "Plane-wave PAW DFT in VASP, in r²SCAN, PBEsol and RPBE, at 450 eV, with the datasets F and Rh_pv, about 13 Å of vacuum and no dipole correction. The structure is r²SCAN's, and in PBEsol and RPBE it's scaled evenly to that method's own bulk volume, without being relaxed again. The self-consistent run, which gives the work function, has a Gaussian smearing of 0.06 eV, and k-points that span 60 Å or more. In its fixed potential we took the bands and their slopes at 1404 k-points in r²SCAN, on a mesh that is 3 times as fine near the Fermi level. Our own script then continued each level linearly across its cell of that mesh, found the chemical potential at 300 K, and averaged the number of open channels over the electrons' energies. The bulk's values are calculated likewise, along the same direction. The nominal thickness is that of a layer that holds the conductor's atoms at the bulk's mean volume for an atom. The adsorption energy is over the bare film and half of a molecule of F2, at 0 K and with no zero-point energy, so a negative one binds. 1 fΩ m² is 10⁻¹⁵ Ω m², and one quantum is 77.5 µS.", "structure_found_by": "It's a flat cut through the crystal. It keeps r²SCAN's bulk lattice along its plane, in the shortest repeat. PBEsol relaxed all its atoms, both as cut and from a shaken start with no symmetry. The shaken one ended no lower, to within 4 meV, so r²SCAN then relaxed the other. Longer repeats and other packings weren't searched, so it needn't be the lowest form, and a real film might reconstruct or break up. One F atom in each 2 of those repeats was then set on the upper face at 6 places in turn, and the whole film was shaken and relaxed in PBEsol. Those ended up to 0.30 eV apart, and r²SCAN relaxed the lowest, in any symmetry that it nearly had and that cost it no energy. It did the same for the next that was over 0.02 eV higher, and this is the lower of the two. Other coverages, other orders and starts beneath the face weren't tried. The cover has one atom in every 2 repeats of the bare film, or 6.9 per nm². It's perfectly ordered, so it changes the bands but scatters nothing. Its atoms lie 3.8 Å apart, in rows that are 3.8 Å apart and run at 45° to [011] and 0° to [001]. r²SCAN's relaxation has 0.1 eV of smearing, and k-points that span 40 Å or more. With those it also tried a start with parallel moments and one with mixed signs. No moment of 0.1 μB stayed that lowers the cell by 3 meV, so the final runs start with no spin.", "tests": "Our sums gave free electrons' exact conductance within 1% in one, two and three dimensions, but they can miscount at a node or a small gap, usually upwards, unless the mesh there is very fine. Several metals' bulk conductances are within about 1% of those that a second code, our DFT code, gave by another method, and CoSi's and CuAl2's within 3%. A finer mesh moved most tested bulks' by at most about 1%. In seven films, of Cu, Ru, Mo, NiAl, MoP, CoSi and NbAs, a cutoff of 600 eV, 5 Å more vacuum, denser k-points or a finer mesh for the bands moved r²SCAN's conductance by at most 1.1%, its excess energy by 0.4% and its work function by 0.03 eV (0.7%). ", "lab_check": "The conductance hasn't been checked against measurements. The work functions missed our check, on 24 clean faces of ten elements, in films of 1.5 nm or more, against Derry, Kern and Worth's recommended values (as arXiv:1902.07811 quotes them). On average r²SCAN's were 0.28 eV (5.9%) off, PBEsol's 0.20 eV (4.2%) and RPBE's 0.41 eV (8.7%), mostly too low, where our mark was 5%. Their changes between faces were 38 to 43% off, against a mark of 35%, though about 89% had the right sign.", "results": {"r²SCAN": {"ballistic_conductance_along": {"[011]": {"in_quanta_of_2e2_over_h_per_nm_of_width": 18.9, "per_area_of_the_cross_section_per_fOhm_m2": 1.28, "the_bulk's_per_fOhm_m2": 2.31, "over_the_bulk's": 0.555, "over_the_bare_film's": 0.707, "quanta_with_the_chemical_potential_shifted_by_eV": {"-0.2": 20.3, "-0.1": 19.6, "+0.1": 18.0, "+0.2": 18.1}, "conductivity_over_the_bulk's_if_all_states_had_one_lifetime": 0.375}, "[001]": {"in_quanta_of_2e2_over_h_per_nm_of_width": 20.7, "per_area_of_the_cross_section_per_fOhm_m2": 1.41, "the_bulk's_per_fOhm_m2": 2.38, "over_the_bulk's": 0.591, "over_the_bare_film's": 0.74, "quanta_with_the_chemical_potential_shifted_by_eV": {"-0.2": 21.7, "-0.1": 21.1, "+0.1": 20.4, "+0.2": 20.0}, "conductivity_over_the_bulk's_if_all_states_had_one_lifetime": 0.373}}, "density_of_states_at_the_chemical_potential_per_eV_and_atom_of_the_conductor": 1.29, "the_bulk's_density_of_states": 1.23, "mean_of_the_two_faces'_work_functions_eV": 5.81, "adsorption_energy_eV_per_atom": -3.02}, "PBEsol": {"lengths_scaled_by": 0.9935, "ballistic_conductance_along": {"[011]": {"in_quanta_of_2e2_over_h_per_nm_of_width": 19.2, "per_area_of_the_cross_section_per_fOhm_m2": 1.31, "the_bulk's_per_fOhm_m2": 2.33, "over_the_bulk's": 0.563, "over_the_bare_film's": 0.716, "quanta_with_the_chemical_potential_shifted_by_eV": {"-0.2": 20.9, "-0.1": 20.3, "+0.1": 18.5, "+0.2": 18.7}, "conductivity_over_the_bulk's_if_all_states_had_one_lifetime": 0.377}, "[001]": {"in_quanta_of_2e2_over_h_per_nm_of_width": 20.8, "per_area_of_the_cross_section_per_fOhm_m2": 1.42, "the_bulk's_per_fOhm_m2": 2.39, "over_the_bulk's": 0.595, "over_the_bare_film's": 0.744, "quanta_with_the_chemical_potential_shifted_by_eV": {"-0.2": 22.0, "-0.1": 21.5, "+0.1": 20.8, "+0.2": 20.8}, "conductivity_over_the_bulk's_if_all_states_had_one_lifetime": 0.379}}, "density_of_states_at_the_chemical_potential_per_eV_and_atom_of_the_conductor": 1.28, "the_bulk's_density_of_states": 1.24, "mean_of_the_two_faces'_work_functions_eV": 5.8, "adsorption_energy_eV_per_atom": -2.82}, "RPBE": {"lengths_scaled_by": 1.0128, "ballistic_conductance_along": {"[011]": {"in_quanta_of_2e2_over_h_per_nm_of_width": 18.8, "per_area_of_the_cross_section_per_fOhm_m2": 1.26, "the_bulk's_per_fOhm_m2": 2.26, "over_the_bulk's": 0.559, "over_the_bare_film's": 0.715, "quanta_with_the_chemical_potential_shifted_by_eV": {"-0.2": 20.4, "-0.1": 19.8, "+0.1": 18.0, "+0.2": 18.1}, "conductivity_over_the_bulk's_if_all_states_had_one_lifetime": 0.378}, "[001]": {"in_quanta_of_2e2_over_h_per_nm_of_width": 20.6, "per_area_of_the_cross_section_per_fOhm_m2": 1.38, "the_bulk's_per_fOhm_m2": 2.33, "over_the_bulk's": 0.593, "over_the_bare_film's": 0.746, "quanta_with_the_chemical_potential_shifted_by_eV": {"-0.2": 21.6, "-0.1": 21.1, "+0.1": 20.3, "+0.2": 20.3}, "conductivity_over_the_bulk's_if_all_states_had_one_lifetime": 0.376}}, "density_of_states_at_the_chemical_potential_per_eV_and_atom_of_the_conductor": 1.44, "the_bulk's_density_of_states": 1.38, "mean_of_the_two_faces'_work_functions_eV": 5.6, "adsorption_energy_eV_per_atom": -2.53}}, "agreement_on_the_conductance_per_area": {"[011]": {"range_across_methods_as_percent_of_their_mean": 4, "it_is": "below the bulk's in every method"}, "[001]": {"range_across_methods_as_percent_of_their_mean": 3, "it_is": "below the bulk's in every method"}}, "inside_the_film": {"about": "In r²SCAN. The shares of the conductance along [011] weigh each state by its projections on the atoms' spheres, which favour d orbitals.", "layers": 6, "spacings_of_the_top_layers_in_the_bulk_and_here_A": [[1.902, 1.858], [1.902, 1.894], [1.902, 1.919]], "the_cover": {"atoms_per_nm2": 6.9, "height_over_the_conductor's_highest_atom_A": 1.55, "bonds_within_1.25_times_its_shortest_A": {"Rh": [2.08, 2.08]}, "percent_of_the_conductance": 0.9}, "percent_of_the_conductance_by_layer_from_the_top": [["Rh2", 16.9], ["Rh2", 16.7], ["Rh2", 15.1], ["Rh2", 14.5], ["Rh2", 17.7], ["Rh2", 18.1]]}, "structure_in_r²SCAN": {"repeat_A": [[2.6902, 2.6902, 0.0], [-2.6902, 2.6902, 0.0]], "currents'_directions": {"[011]": [1.0, 0.0, 0.0], "[001]": [0.707, 0.707, 0.0]}, "atoms_A": [["Rh", 1.43, 1.345, 7.5], ["Rh", 0.082, 0.004, 9.319], ["Rh", 1.426, 1.345, 11.221], ["Rh", 0.082, -0.006, 13.141], ["Rh", 1.441, 1.345, 15.034], ["Rh", 0.082, -0.048, 16.892], ["Rh", 1.425, 4.035, 7.5], ["Rh", 0.082, 2.686, 9.319], ["Rh", 1.429, 4.035, 11.221], ["Rh", 0.082, 2.697, 13.141], ["Rh", 1.414, 4.035, 15.034], ["Rh", 0.082, 2.739, 16.892], ["F", 0.082, 1.345, 18.44]]}, "run_times": ["r²SCAN relaxation of a bulk crystal, in VASP, 2 runs (1 atoms): 15 to 30 s each on 16 vCPUs (AMD EPYC).", "r²SCAN bands of a bulk crystal, in VASP (1 atoms): 231 s on 16 vCPUs (Intel Xeon).", "PBEsol relaxation of a bulk crystal, in VASP, 2 runs (1 atoms): 5 to 12 s each on 16 vCPUs (AMD EPYC).", "PBEsol bands of a bulk crystal, in VASP (1 atoms): 99 s on 16 vCPUs (AMD EPYC).", "RPBE relaxation of a bulk crystal, in VASP, 2 runs (1 atoms): 14 to 16 s each on 16 vCPUs (AMD EPYC).", "RPBE bands of a bulk crystal, in VASP (1 atoms): 103 s on 16 vCPUs (AMD EPYC).", "PBEsol relaxation of a film, in VASP, 10 runs (6 to 13 atoms): 86 to 1,731 s each on 16 vCPUs (AMD EPYC, Intel Xeon).", "r²SCAN relaxation of a film, in VASP, 3 runs (6 to 13 atoms): 317 to 1,688 s each on 16 vCPUs (Intel Xeon).", "r²SCAN single point of a film, in VASP, 7 runs (6 to 13 atoms): 130 to 3,990 s each on 16 vCPUs (AMD EPYC, Intel Xeon).", "r²SCAN bands of a film, in VASP, 2 runs (6 to 13 atoms): 3,033 to 13,982 s each on 16 vCPUs (AMD EPYC).", "r²SCAN single point of a bulk crystal, in VASP (1 atoms): 55 s on 16 vCPUs (AMD EPYC).", "PBEsol bands of a film, in VASP, 2 runs (6 to 13 atoms): 948 to 6,547 s each on 16 vCPUs (AMD EPYC, Intel Xeon).", "PBEsol single point of a bulk crystal, in VASP (1 atoms): 31 s on 16 vCPUs (AMD EPYC).", "RPBE bands of a film, in VASP, 2 runs (6 to 13 atoms): 751 to 6,524 s each on 16 vCPUs (AMD EPYC).", "RPBE single point of a bulk crystal, in VASP (1 atoms): 21 s on 16 vCPUs (AMD EPYC).", "PBEsol relaxation of a film, in VASP, which ended unfinished (13 atoms): 1,724 s on 16 vCPUs (AMD EPYC).", "r²SCAN relaxation of a molecule, in VASP, 2 runs (2 atoms): 22 to 31 s each on 16 vCPUs (AMD EPYC).", "r²SCAN single point of a molecule, in VASP (2 atoms): 42 s on 16 vCPUs (AMD EPYC).", "PBEsol single point of a film, in VASP (6 atoms): 73 s on 16 vCPUs (AMD EPYC).", "PBEsol relaxation of a molecule, in VASP, 2 runs (2 atoms): 6 to 47 s each on 16 vCPUs (AMD EPYC).", "PBEsol single point of a molecule, in VASP (2 atoms): 12 s on 16 vCPUs (AMD EPYC).", "RPBE single point of a film, in VASP (6 atoms): 78 s on 16 vCPUs (AMD EPYC).", "RPBE relaxation of a molecule, in VASP, 2 runs (2 atoms): 8 to 17 s each on 16 vCPUs (AMD EPYC).", "RPBE single point of a molecule, in VASP (2 atoms): 12 s on 16 vCPUs (AMD EPYC)."]}